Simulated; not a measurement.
{"material": "TiNi₂Ga on N-terminated diamond(001)", "family": "contacts to diamond", "design": {"semiconductor": "diamond", "face": "(001)", "contact": "TiNi2Ga", "termination": "N"}, "name": "TiNi₂Ga on N-terminated diamond(001)", "semiconductor": "diamond", "semiconductor_face": "(001)", "contact": "TiNi2Ga", "contact_structure": "relaxed from COD 1522461", "contact_space_group": "Fm-3m", "spin": "none, so any magnetic order is left out", "terminating_element": "N", "segregated_element": null, "method": "Periodic cells of alternating semiconductor and contact, each with two interfaces and its own orientation of the contact, which takes the strain. The learned potential PET-MAD chose each cell's endings and arrangement. Our DFT code then relaxed all but the semiconductor's middle in r²SCAN (PAW, 480 eV). A barrier joins r²SCAN's Fermi level to the bulk's HSE06 band edges through the electrostatic potential in that middle, with spin–orbit coupling in the valence edge. It and the interface energy are means of the cell's two interfaces. The interface energy is against the bulk semiconductor and the strained contact, whose strain energy is the learned potential's, at the chemical potentials given, which are in the middle of any range that is left free, and against the pure element for any added atoms. That with no reservoir has each cell at the potentials that favour it least, of those that the two crystals allow. A relaxation has settled once its forces are under 0.12 eV/Å and the next step promises under 0.03 eV, or once they are under 0.35 eV/Å and two steps have gained under 0.03 eV.", "check_against_measurements": {"summary": "This method failed its comparison with measurements on such contacts. Against published hole barriers of 38 contacts on bare or terminated diamond, it was 0.62 eV off (root mean square), and 0.31 eV too high on average. The difference between two contacts or terminations was 0.66 eV off, which ties with the 0.67 eV of predicting none. Compounds and interface energies are unchecked. That comparison came before terminated faces were made to keep their order, and a rerun of most of those cases was no better. The calculated gap is 5.30 eV, against a measured 5.47 (as quoted by Baumann and Nemanich, Journal of Applied Physics 83, 2072, 1998). So these values are this method's, and aren't known to be a real contact's.", "properties": {}}, "notes": ["with one cell, the barrier is that of the arrangement found, and another search could give a different one", "every interface is clean and at 0 K; the search lets the outer 3 to 4 Å of each crystal mix, which for a reactive metal can take up most or all of the contact, as that may be only 11 Å thick", "the search is short and can miss the lowest arrangement, and the barriers have no image lowering or band bending", "the k-mesh is shifted to leave out the zone's centre, so states at a band's very edge aren't sampled; a negative barrier means that the Fermi level lies in the band, and its size is rough", "VASP supplied the band edges' small steps from the k-mesh to the true extrema, and the spin–orbit shift", "each face has one terminating atom for each of its outer atoms, and the search favoured arrangements that keep that layer on it under the contact"], "electron_barrier_eV": 3.77, "hole_barrier_eV": 1.52, "hse06_band_gap_eV": 5.3, "interface_energy_J_per_m2": 2.44, "interface_energy_with_no_reservoir_J_per_m2": 2.82, "values_are": "means over the cells", "cells_without_a_result": 0, "barrier_standard_error_eV": 0.17, "barrier_standard_error_is": "from the 0.17 eV by which such a contact's cells usually scatter", "chemical_potentials_against_the_elements_eV": {"C": 0.0, "Ti": -0.75, "Ni": -0.37, "Ga": -0.75}, "cells": [{"contact_face": "(100)", "contact_strains_percent": [-3.5, -3.5], "area_angstrom2": 31.7, "formula": "C90Ga10N10Ni16Ti10", "electron_barrier_eV": 3.77, "hole_barrier_eV": 1.52, "interface_energy_J_per_m2": 2.44, "k_mesh": [6, 6, 1], "largest_force_eV_per_angstrom": 0.311, "relaxation_settled": true, "thickest_mixed_layer_angstrom": 0.0, "contact_atoms": 36, "contact_atoms_over_3.6_angstrom_from_the_semiconductors": 28, "structure_from_the_learned_potential": {"lattice_angstrom": [[2.518, 5.035, 0.0], [-5.035, 2.518, 0.0], [-0.729, 3.013, 32.686]], "species": ["Ga", "Ti", "Ti", "Ga", "Ni", "Ni", "Ni", "Ni", "Ga", "Ga", "Ti", "Ti", "N", "N", "N", "N", "N", "C", "C", "C", "C", "C", "C", "C", "C", "C", "C", "C", "C", "C", "C", "C", "C", "C", "C", "C", "C", "C", "C", "C", "C", "C", "C", "C", "C", "C", "C", "C", "C", "C", "C", "C", "C", "C", "C", "C", "C", "C", "C", "C", "C", "C", "C", "C", "C", "C", "C", "C", "C", "C", "C", "C", "C", "C", "C", "C", "C", "C", "C", "C", "C", "C", "C", "C", "C", "C", "C", "C", "C", "C", "C", "C", "C", "C", "C", "C", "C", "C", "C", "C", "C", "C", "C", "C", "C", "C", "C", "N", "N", "N", "N", "N", "Ti", "Ti", "Ga", "Ga", "Ni", "Ni", "Ni", "Ni", "Ga", "Ti", "Ti", "Ga", "Ni", "Ni", "Ni", "Ni", "Ga", "Ga", "Ti", "Ti", "Ni", "Ni", "Ni", "Ni"], "cartesian_positions_angstrom": [[0.998, 4.777, -13.755], [-1.516, 6.023, -13.709], [-0.299, 2.294, -13.672], [-2.776, 3.53, -13.644], [-4.692, 2.884, -12.248], [-3.424, 5.435, -12.226], [-2.216, 1.571, -12.204], [-0.836, 4.224, -12.094], [-0.064, 2.15, -10.815], [-1.791, 6.192, -10.741], [-2.453, 3.437, -10.368], [0.531, 5.126, -9.841], [-1.36, 1.974, -9.401], [-3.76, 3.74, -8.851], [-1.178, 6.298, -8.806], [-1.219, 4.031, -8.815], [1.27, 3.683, -8.759], [-1.235, 2.696, -8.148], [-3.78, 2.52, -8.024], [-3.762, 4.971, -8.02], [-1.279, 5.122, -7.945], [1.241, 4.84, -7.941], [-0.01, 2.507, -7.16], [-2.504, 2.545, -7.158], [2.502, 5.023, -7.125], [-2.527, 5.041, -7.071], [-0.004, 5.029, -7.068], [-0.025, 1.254, -6.254], [-2.491, 1.269, -6.244], [-2.514, 3.773, -6.225], [-0.015, 3.76, -6.219], [-2.523, 6.295, -6.205], [-3.788, 3.777, -5.352], [-1.262, 1.266, -5.341], [-1.251, 6.299, -5.338], [1.252, 3.776, -5.328], [-1.262, 3.768, -5.333], [-3.779, 2.519, -4.451], [1.259, 2.515, -4.45], [1.257, 5.038, -4.448], [-1.254, 5.034, -4.447], [-1.258, 2.518, -4.445], [0.0, 5.036, -3.561], [-2.518, 2.518, -3.561], [-2.518, 5.036, -3.561], [0.0, 0.0, -3.561], [0.0, 2.518, -3.561], [0.0, 6.294, -2.67], [-2.518, 3.777, -2.67], [-2.518, 6.294, -2.67], [0.0, 1.259, -2.67], [0.0, 3.777, -2.67], [1.259, 3.777, -1.78], [-1.259, 1.259, -1.78], [-1.259, 3.777, -1.78], [-1.259, 6.294, -1.78], [-3.777, 3.777, -1.78], [1.259, 5.036, -0.89], [-1.259, 2.518, -0.89], [-1.259, 5.036, -0.89], [-3.777, 2.518, -0.89], [1.259, 2.518, -0.89], [-2.518, 5.036, 0.0], [0.0, 0.0, 0.0], [0.0, 2.518, 0.0], [0.0, 5.036, 0.0], [-2.518, 2.518, 0.0], [-2.518, 6.294, 0.89], [0.0, 1.259, 0.89], [0.0, 3.777, 0.89], [-2.518, 1.259, 0.89], [-2.518, 3.777, 0.89], [-1.259, 3.777, 1.78], [-1.259, 6.294, 1.78], [-3.777, 3.777, 1.78], [1.259, 3.777, 1.78], [-1.259, 1.259, 1.78], [-1.259, 5.036, 2.67], [-3.777, 2.518, 2.67], [1.259, 2.518, 2.67], [1.259, 5.036, 2.67], [-1.259, 2.518, 2.67], [0.0, 2.518, 3.561], [0.0, 5.036, 3.561], [-2.518, 2.518, 3.561], [-2.518, 5.036, 3.561], [0.0, 0.0, 3.561], [0.001, 3.787, 4.442], [-2.525, 3.774, 4.442], [-0.008, 1.253, 4.447], [0.004, 6.288, 4.454], [-2.51, 6.294, 4.464], [-3.782, 3.776, 5.324], [-1.249, 3.788, 5.321], [1.252, 3.776, 5.335], [-1.282, 1.251, 5.355], [-1.236, 6.294, 5.363], [-1.267, 2.526, 6.181], [-3.77, 5.032, 6.19], [-3.777, 2.525, 6.236], [1.234, 5.008, 6.267], [-1.256, 5.04, 6.267], [-2.515, 2.708, 7.052], [0.012, 2.43, 7.05], [-2.532, 5.094, 7.133], [-2.526, 7.554, 7.135], [-0.031, 4.853, 7.257], [-2.541, 3.866, 7.868], [-0.081, 1.257, 7.917], [-0.044, 3.518, 7.924], [-2.542, 6.328, 7.958], [0.091, 5.58, 8.511], [-1.789, 2.426, 8.944], [1.178, 4.113, 9.481], [0.524, 1.354, 9.852], [-1.221, 5.412, 9.905], [-0.448, 3.324, 11.197], [-1.576, 0.947, 11.31], [-2.874, 4.623, 11.333], [-4.123, 2.151, 11.359], [1.505, 4.017, 12.736], [-0.972, 5.251, 12.776], [0.24, 1.528, 12.814], [-2.267, 2.77, 12.875], [-0.343, 3.408, 14.349], [-4.177, 2.112, 14.292], [-2.887, 4.694, 14.316], [-1.624, 0.846, 14.328], [-1.0, 5.281, 15.895], [0.26, 1.503, 15.896], [1.519, 4.022, 15.902], [-2.26, 2.764, 15.892], [-1.634, 0.847, 17.475], [-2.89, 4.674, 17.468], [-4.162, 2.126, 17.45], [-0.349, 3.415, 17.497]]}, "structure_relaxed_in_r2scan": {"lattice_angstrom": [[2.518, 5.035, 0.0], [-5.035, 2.518, 0.0], [-0.904, 3.482, 32.772]], "species": ["Ga", "Ti", "Ti", "Ga", "Ni", "Ni", "Ni", "Ni", "Ga", "Ga", "Ti", "Ti", "N", "N", "N", "N", "N", "C", "C", "C", "C", "C", "C", "C", "C", "C", "C", "C", "C", "C", "C", "C", "C", "C", "C", "C", "C", "C", "C", "C", "C", "C", "C", "C", "C", "C", "C", "C", "C", "C", "C", "C", "C", "C", "C", "C", "C", "C", "C", "C", "C", "C", "C", "C", "C", "C", "C", "C", "C", "C", "C", "C", "C", "C", "C", "C", "C", "C", "C", "C", "C", "C", "C", "C", "C", "C", "C", "C", "C", "C", "C", "C", "C", "C", "C", "C", "C", "C", "C", "C", "C", "C", "C", "C", "C", "C", "C", "N", "N", "N", "N", "N", "Ti", "Ti", "Ga", "Ga", "Ni", "Ni", "Ni", "Ni", "Ga", "Ti", "Ti", "Ga", "Ni", "Ni", "Ni", "Ni", "Ga", "Ga", "Ti", "Ti", "Ni", "Ni", "Ni", "Ni"], "cartesian_positions_angstrom": [[1.138, 4.5, -13.727], [-1.378, 5.744, -13.74], [-0.156, 2.005, -13.648], [-2.65, 3.242, -13.666], [-4.498, 2.576, -12.167], [-3.256, 5.08, -12.174], [-2.095, 1.284, -12.189], [-0.719, 3.956, -12.144], [0.045, 1.805, -10.661], [-2.373, 6.219, -10.345], [-2.392, 3.361, -10.379], [0.322, 5.213, -9.787], [-1.368, 1.954, -9.374], [-3.774, 3.763, -8.874], [-1.179, 6.299, -8.78], [-1.229, 4.021, -8.81], [1.284, 3.71, -8.804], [-1.237, 2.7, -8.134], [-3.772, 2.536, -8.018], [-3.765, 4.993, -8.026], [-1.285, 5.11, -7.914], [1.246, 4.881, -7.966], [-0.006, 2.515, -7.165], [-2.497, 2.551, -7.156], [2.507, 5.038, -7.135], [-2.536, 5.053, -7.078], [0.003, 5.018, -7.066], [-0.021, 1.26, -6.259], [-2.495, 1.272, -6.24], [-2.514, 3.783, -6.226], [-0.012, 3.763, -6.21], [-2.524, 6.307, -6.214], [-3.785, 3.782, -5.351], [-1.256, 1.272, -5.348], [-1.256, 6.297, -5.34], [1.257, 3.785, -5.33], [-1.262, 3.765, -5.328], [-3.778, 2.519, -4.452], [1.255, 2.525, -4.45], [1.255, 5.044, -4.447], [-1.256, 5.033, -4.445], [-1.257, 2.515, -4.446], [0.0, 5.036, -3.561], [-2.518, 2.518, -3.561], [-2.518, 5.036, -3.561], [0.0, 0.0, -3.561], [0.0, 2.518, -3.561], [0.0, 6.294, -2.67], [-2.518, 3.777, -2.67], [-2.518, 6.294, -2.67], [0.0, 1.259, -2.67], [0.0, 3.777, -2.67], [1.259, 3.777, -1.78], [-1.259, 1.259, -1.78], [-1.259, 3.777, -1.78], [-1.259, 6.294, -1.78], [-3.777, 3.777, -1.78], [1.259, 5.036, -0.89], [-1.259, 2.518, -0.89], [-1.259, 5.036, -0.89], [-3.777, 2.518, -0.89], [1.259, 2.518, -0.89], [-2.518, 5.036, 0.0], [0.0, 0.0, 0.0], [0.0, 2.518, 0.0], [0.0, 5.036, 0.0], [-2.518, 2.518, 0.0], [-2.518, 6.294, 0.89], [0.0, 1.259, 0.89], [0.0, 3.777, 0.89], [-2.518, 1.259, 0.89], [-2.518, 3.777, 0.89], [-1.259, 3.777, 1.78], [-1.259, 6.294, 1.78], [-3.777, 3.777, 1.78], [1.259, 3.777, 1.78], [-1.259, 1.259, 1.78], [-1.259, 5.036, 2.67], [-3.777, 2.518, 2.67], [1.259, 2.518, 2.67], [1.259, 5.036, 2.67], [-1.259, 2.518, 2.67], [0.0, 2.518, 3.561], [0.0, 5.036, 3.561], [-2.518, 2.518, 3.561], [-2.518, 5.036, 3.561], [0.0, 0.0, 3.561], [0.004, 3.78, 4.439], [-2.515, 3.773, 4.44], [-0.007, 1.253, 4.45], [-0.004, 6.288, 4.456], [-2.512, 6.292, 4.462], [-3.771, 3.768, 5.321], [-1.244, 3.786, 5.325], [1.258, 3.769, 5.335], [-1.284, 1.243, 5.353], [-1.241, 6.291, 5.37], [-1.263, 2.529, 6.179], [-3.763, 5.017, 6.192], [-3.764, 2.519, 6.244], [1.245, 4.993, 6.266], [-1.251, 5.036, 6.279], [-2.503, 2.68, 7.074], [0.024, 2.438, 7.03], [-2.528, 5.076, 7.14], [-2.521, 7.528, 7.13], [-0.017, 4.845, 7.245], [-2.544, 3.841, 7.915], [-0.09, 1.246, 7.887], [-0.026, 3.526, 7.924], [-2.526, 6.304, 7.981], [0.116, 5.585, 8.488], [-1.59, 2.337, 8.901], [1.154, 4.172, 9.486], [1.09, 1.32, 9.466], [-1.289, 5.696, 9.771], [-0.469, 3.511, 11.245], [-1.607, 1.164, 11.291], [-2.979, 4.921, 11.287], [-4.247, 2.402, 11.279], [1.463, 4.234, 12.778], [-1.026, 5.466, 12.742], [0.189, 1.732, 12.859], [-2.325, 2.974, 12.829], [-0.396, 3.633, 14.343], [-4.184, 2.3, 14.307], [-2.9, 4.856, 14.313], [-1.692, 1.03, 14.335], [-1.043, 5.473, 15.944], [0.219, 1.695, 15.936], [1.476, 4.214, 15.938], [-2.3, 2.955, 15.94], [-1.693, 1.055, 17.562], [-2.918, 4.882, 17.548], [-4.212, 2.285, 17.54], [-0.414, 3.604, 17.571]]}}], "notes_on_the_results": {"notes": ["the search could add or remove atoms at the chemical potentials given, as if from a reservoir, and the interface energy includes what that gained; had the two crystals been their only source, with pure elements left over, the same cells would give 2.82 J/m², or less if those elements reacted in turn"]}, "run_times": ["structure search with the learned potential PET-MAD (136 atoms): 1,582 s on 16 vCPUs (AMD EPYC).", "r²SCAN relaxation in our DFT code (136 atoms): 267 s on 16 vCPUs (Intel Xeon).", "r²SCAN single point in our DFT code (136 atoms): 1,381 s on 16 vCPUs (Intel Xeon)."]}